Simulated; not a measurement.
{"film": "amorphous InGaZnO₄ of low density (5.53 g/cm³)", "defect": "one H in an oxygen vacancy", "series": "Single H atoms in oxygen vacancies in amorphous InGaZnO₄ of low density (5.53 g/cm³), from site to site", "method": "Plane-wave PAW DFT in our DFT code, at the one k-point (¼, ¼, ¼) and at the film's own fixed lattice. r²SCAN found the structures, with the middle of a smooth cutoff at 330 eV in the searches and then at 540 eV. HSE06, DD-PBE0 and HISS are single points at those structures, at 510 eV. DD-PBE0 has 1/ε∞ = 0.292 of exact exchange, by the film's calculated ε∞, and HISS is a double range-separated hybrid. An even number of electrons was relaxed without spin, and then tested for a lower magnetic state in r²SCAN, but in the hybrids only at saddles with a narrow gap. \"HSE06, relaxed\" is no single point, but has each structure converged again in HSE06. At each charge DFT relaxed starting structures about the site, and for a full shell that stayed there a learned potential proposed more. The lowest form at the site was taken, which needn't be the lowest in the cell. Where hops were searched, it then settled, step by step, into any lower minimum that it reaches with its electrons kept, either over less than 0.2 eV or, if that minimum is no hop away, by a way no higher than its lowest hop. Values are for the settled form unless they say otherwise. Only forms with the H on metal were searched, and a hydroxyl beside trapped electrons may lie lower. Further electrons count as the defect's if a metal within 4.2 Å of the H has a good share of them, so their trap may be a new bond beside it. Some starts at −1 moved metals or an O by 1 to 3 Å to make room for one, and how fast such a form arises is unknown. The learned potential followed up only the first round of those starts, and only where that gave a new or lower form. A formation energy has the Fermi level at the conduction edge, counts O from ½O₂ and H from ½H₂ at rest, and has Kumagai and Oba's correction for a charge's images. A level (q/q′) is the Fermi level at which those charges tie. Levels are counted from the same method's conduction edge in the perfect cell, with its atoms at rest, so a negative one is in the gap and a positive one in the band. That edge is at Γ, from a 2×2×2 mesh. Electrons that spread over more than a quarter of the atoms are the band's, and give no value. Atoms' shares and charges, lengths and harmonic wavenumbers are r²SCAN's. A free energy adds the ideal gas and three modes for each atom that comes or goes, and no other change in the film's vibrations or edges. To see whether the glass itself had relaxed, each full shell's form was undone, with any missing O put back in the best of up to 25 holes. A form one hop away wasn't, and may include such a gain. It's the end of one of the lowest few hops, and others may end lower. In, Ga and Zn count as bonded to O within 2.65, 2.35 and 2.5 Å, and to H within 2.45, 2.2 and 2.25. A bond to O is broken or made if it passes that by 0.15 Å on both sides. Coordinates are in Å from the O, the vacant site, the H or the middle of two H.", "film's_making": "The film is modelled by 8 cubic, periodic and stoichiometric cells of 168 atoms, with no surface and no hydrogen of their own. A learned potential cooled each from a melt, at 10 K/ps from 1,900 to 700 K, in a swollen box that it then released, which left it less dense, with wider voids. r²SCAN relaxed the cells to zero pressure, though a cube keeps a shear stress of about 1 GPa, and aged them: it put a vacancy (neutral, and +2) or a proton at each O, or a hydride beside each metal atom, relaxed, undid that and relaxed again, and kept any form that was over 0.04 eV lower with no O–O or metal–metal bond. A wider search can still find lower ones. A sputtered or ALD film isn't made so, and its structure may differ.", "known_errors": "At 34 sites r²SCAN's search was repeated with twice the effort and another seed. Of their 60 forms, 49 kept their energy within 0.05 eV. Seven came out lower, by up to 0.4 eV (about 30% of r²SCAN's gap), and four higher, by up to 0.75. Forms in five compositions were relaxed again in cells eight times as large, in r²SCAN at the lower cutoff and with no new search. Some bare vacancies then gave their electrons to the band, and fell by 0.4 to 1.5 eV (30% of r²SCAN's gap or more), so the small cell can hold forms that a film wouldn't. They were all three neutral ones whose filled level lay within 0.3 eV of the conduction edge, three of 13 from there to 0.7, and seven of nine at +1 within 0.6, but none of 13 deeper forms. With electrons kept at the defect, 39 levels moved by 0.05 eV (root mean square; 4% of that gap), and 81 formation energies by 0.06, but 20 others, in which more than five atoms move over 0.5 Å, by 0.18 (15%). At the same structures, 16 r²SCAN levels differed in VASP by 0.04 eV, and 40 formation energies by 0.07 (root mean squares; 3 and 5% of the gap). From each method's conduction edge, 29 levels lay on average 0.57 eV higher in r²SCAN than in the RPA with G₀W₀'s edge, and 0.40 higher in HSE06 (19 and 14% of G₀W₀'s gap). DD-PBE0's and HISS's differed from the RPA's by 2 and 5% of it (root mean squares), though their gaps are 17% wider. Those tests were made before starts that rearrange the film were added at −1. With about twice the starts, that form's energy then stayed within 0.05 eV at 11 of 16 sites, fell at two, by up to 0.7 eV (about half of r²SCAN's gap), and rose at three, by up to 0.5. In cells eight times as large, 20 forms with two electrons trapped beside one H were relaxed again too. Five of the nine whose filled level lay over r²SCAN's conduction edge or within 0.3 eV of it gave them to the band, but none of 11 deeper ones. With their electrons kept, their levels moved by 0.05 eV (root mean square; 3% of r²SCAN's gap). ", "lab_check": "We found no measured thermodynamic level or formation energy of this defect in an amorphous film, so those and their trends with composition are unchecked. In crystalline ZnO, r²SCAN makes H on an O site a shallow donor, as is observed. Five of hydrogen's harmonic wavenumbers in crystalline ZnO and In₂O₃ were 5.3% from measured ones in r²SCAN (root mean square, with the stretches' anharmonicity taken out), which just misses our bar of 5%. This defect's two were 8% low and 5% high. HSE06's gap of amorphous InGaZnO₄ is 21% under measured ones, and DD-PBE0's and HISS's are 8 to 9% over.", "cell": {"atoms": "In24 Ga24 Zn24 O96", "side_Å": 13.13, "film's_density_g/cm³": 5.53}, "site": "cell 3, site 84 (In3Ga), an O that was chosen at random, apart from its cell's others", "that_O_in_the_perfect_film": {"its_metals_(and_how_many_O_each_has)": "Ga at 1.81 Å (4 O), In at 2.21 Å (6 O), In at 2.31 Å (6 O), In at 2.38 Å (5 O)", "Bader_charge_e": -1.31, "electron's_potential_energy_over_the_mean_at_O_eV": -0.25, "atoms_within_3.5_Å_xyz": "O 0.00 0.00 0.00; Ga -1.79 0.05 -0.31; In 0.69 -0.29 2.08; In 1.38 1.62 -0.90; In 1.43 -1.80 -0.62; O 1.92 1.43 1.29; O 2.48 -0.18 -1.34; O 1.34 -2.13 1.45; O -1.32 -0.61 2.57; O -0.09 -2.33 -1.91; O -2.36 1.80 -0.59; O -2.13 -0.21 -2.19; O 0.38 1.87 -2.74; O 0.52 3.32 0.17; Ga 0.65 2.61 2.04; O -3.37 -0.51 0.44"}, "cell's_gap_eV": {"r²SCAN": 1.5, "HSE06": 2.61, "DD-PBE0": 3.72, "HISS": 3.56, "HSE06, relaxed": 2.78}, "calculated_static_permittivity_in_the_correction": 11.0, "charges": [{"charge": "+1", "starting_structures": "28", "hydrogen_is": "H on metal", "hydrogen": [{"nearest_O_Å": 2.683, "its_metals": "Ga at 1.55 Å (3 O)", "Bader_charge_e": -0.42}], "from_the_chosen_site_Å": 0.44, "film's_change": {"furthest_move": "Zn by 1.09 Å", "move_over_0.5_Å": "4 Zn and 1 O", "bonds_broken": "4 Zn–O", "bonds_made": "6 Zn–O"}, "atoms_within_3.5_Å_xyz": "H 0.00 0.00 0.00; Ga -1.49 0.24 -0.35; In 1.12 -0.11 2.25; In 1.97 -1.62 -0.75; O -0.91 -0.35 2.50; O 2.11 1.49 1.09; O 1.69 -1.82 1.31; O 0.35 -2.03 -1.96; O -1.82 0.01 -2.24; O -2.04 1.99 -0.63; In 1.86 2.02 -1.10; O -3.06 -0.27 0.43; O 2.78 0.13 -1.44; O 0.63 1.95 -2.77; Ga 0.95 2.79 1.86", "H's_wavenumbers_cm⁻¹": [1910, 715, 558], "formation_energy_eV": {"r²SCAN": 3.43, "HSE06": 3.42, "DD-PBE0": 3.91, "HISS": 4.02, "HSE06, relaxed": 3.45}, "of_which_the_images'_correction_in_r²SCAN_eV": 0.09, "a_lower_form_one_hop_away": {"hop": "from H on metal to a hydroxyl", "barrier_in_r²SCAN_eV": 0.96, "formation_energy_eV": {"r²SCAN": 3.27, "HSE06": 3.22, "DD-PBE0": 3.73, "HISS": 3.93, "HSE06, relaxed": 3.26}}, "to_add_for_a_free_energy_eV": {"note": "Those two gases can't be in equilibrium together. In H₂, water sets a far lower potential for O, which wasn't calculated."}}, {"charge": "0", "starting_structures": "9, of which 5 gave electrons to the conduction band", "hydrogen_is": "H on metal", "hydrogen": [{"nearest_O_Å": 2.764, "its_metals": "Ga at 1.54 Å (3 O)", "Bader_charge_e": -0.36}], "trapped_electrons": {"of_the_highest_filled_level": "In with 3 O has 23% (and gains 0.46 e), Zn with 3 O has 16% (and gains 0.22 e)", "closest_of_those_metals": "In–Zn at 2.61 Å, against 4.28 in the perfect film"}, "from_the_chosen_site_Å": 0.63, "film's_change": {"furthest_move": "In by 2.98 Å", "move_over_0.5_Å": "4 In, 3 Zn and 8 O", "bonds_broken": "5 In–O, 2 Ga–O and 6 Zn–O", "bonds_made": "6 In–O and 5 Zn–O"}, "trapped_electrons'_Kohn–Sham_level_eV": {"r²SCAN": -0.98, "HSE06": -1.75, "DD-PBE0": -2.79, "HISS": -2.47, "HSE06, relaxed": -1.71}, "formation_energy_eV": {"r²SCAN": 4.22, "HSE06": 4.18, "DD-PBE0": 4.23, "HISS": 4.38, "HSE06, relaxed": 4.19}}, {"charge": "−1", "starting_structures": "74, of which 43 gave electrons to the conduction band, 7 went to another place or bonding and 2 trapped their charge elsewhere in the film", "hydrogen_is": "H on metal", "hydrogen": [{"nearest_O_Å": 2.859, "its_metals": "Ga at 1.54 Å (3 O)", "Bader_charge_e": -0.37}], "trapped_electrons": {"of_the_highest_filled_level": "In with 3 O has 22% (and gains 0.73 e), Zn with 3 O has 19% (and gains 0.38 e)", "closest_of_those_metals": "In–Zn at 2.43 Å, against 4.28 in the perfect film"}, "from_the_chosen_site_Å": 0.65, "film's_change": {"furthest_move": "In by 3.01 Å", "move_over_0.5_Å": "4 In, 4 Zn and 8 O", "bonds_broken": "6 In–O, 2 Ga–O and 7 Zn–O", "bonds_made": "6 In–O and 5 Zn–O"}, "atoms_within_3.5_Å_xyz": "H 0.00 0.00 0.00; Ga -1.45 0.06 -0.50; O 2.40 1.41 0.64; O 1.64 -2.19 0.84; O -1.36 -0.75 2.42; O -2.16 1.74 -0.85; O -1.64 -0.21 -2.40; Ga 1.05 2.31 1.54; In -0.25 -2.89 0.68; In 1.96 1.79 -1.42; O -3.04 -0.71 0.16; O 0.61 -2.27 -2.13; In 2.42 -1.82 -1.04; O -0.84 2.64 1.62; O 0.85 1.14 3.01; O 0.86 3.21 -0.29; O 2.79 -0.09 -2.05", "H's_wavenumbers_cm⁻¹": [1973, 615, 594], "trapped_electrons'_Kohn–Sham_level_eV": {"r²SCAN": -0.57, "HSE06": -1.24, "DD-PBE0": -2.23, "HISS": -1.81, "HSE06, relaxed": -1.3}, "formation_energy_eV": {"r²SCAN": 3.78, "HSE06": 3.39, "DD-PBE0": 2.95, "HISS": 3.14, "HSE06, relaxed": 3.37}, "of_which_the_images'_correction_in_r²SCAN_eV": 0.08, "to_add_for_a_free_energy_eV": {"note": "Those two gases can't be in equilibrium together. In H₂, water sets a far lower potential for O, which wasn't calculated."}}], "level_(+1/−1)_from_the_conduction_edge_eV": {"r²SCAN": 0.17, "HSE06": -0.01, "DD-PBE0": -0.48, "HISS": -0.44, "HSE06, relaxed": -0.04}, "that_level_with_the_lower_forms_one_hop_away_eV": {"r²SCAN": 0.25, "HSE06": 0.08, "DD-PBE0": -0.39, "HISS": -0.39, "HSE06, relaxed": 0.05}, "stable_charge_at_the_conduction_edge,_before_any_hop": {"r²SCAN": "+1", "HSE06": "−1", "DD-PBE0": "−1", "HISS": "−1", "HSE06, relaxed": "−1"}, "those_methods_agree_on_it": false, "formation_energy_of_this_site's_vacancy_with_no_H,_before_any_settling_elsewhere,_by_charge_eV": {"+2": {"r²SCAN": 4.26, "HSE06": 4.44, "DD-PBE0": 5.42, "HISS": 5.51, "HSE06, relaxed": 4.54}, "0": {"r²SCAN": 3.75, "HSE06": 3.5, "DD-PBE0": 3.57, "HISS": 3.85, "HSE06, relaxed": 3.51}}, "energy_of_filling_it_from_H₂,_for_each_H,_with_electrons_at_the_conduction_edge_eV": {"from charge 0 to +1": {"r²SCAN": -0.32, "HSE06": -0.09, "DD-PBE0": 0.33, "HISS": 0.17, "HSE06, relaxed": -0.07}, "from charge +2 to +1": {"r²SCAN": -0.83, "HSE06": -1.03, "DD-PBE0": -1.52, "HISS": -1.49, "HSE06, relaxed": -1.1}}, "repeats": [{"method": "Exact exchange with RPA correlation in our DFT code, on r²SCAN's orbitals, with a screening cutoff of 200 eV and at the same k-point and structures. The program warns of so coarse a mesh, but in one InGaZnO₄ cell a 2×2×2 one moved a level and two barriers by under 0.01 eV (about 1% of a barrier). The gap and the edge are G₀W₀'s, on r²SCAN, with a 2×2×2 mesh and a screening cutoff of 100 eV, and the images' correction is r²SCAN's.", "cell's_gap_eV": 3.12, "level_(+1/−1)_from_the_conduction_edge_eV": -0.36}], "notes": ["At charge −1, the film doesn't go back once the defect is undone, but in r²SCAN stays 0.65 eV over where it began.", "In HSE06 and relaxed HSE06, the other charge is the stable one after that hop.", "HSE06's relaxation of the perfect film moved an atom by 0.6 Å, so its formation energies may include a change of the film's own."], "note_on_the_runs": "A run of rough relaxations has up to four, with the time of all and the steps of the longest.", "run_times": ["rough r²SCAN relaxations of a search, in our DFT code, 27 runs (168 atoms): 63 to 671 s each on 8 vCPUs (AMD EPYC).", "relaxations with a learned potential, and not DFT, 2 runs (168 atoms): 5 to 7 s each on one shared H100.", "rough r²SCAN relaxations of a search, in our DFT code, 32 runs (168 atoms): 190 to 3,908 s each on 4 vCPUs (AMD EPYC, Intel Xeon).", "r²SCAN relaxation and single point, in our DFT code, 6 runs (168 atoms): 216 to 787 s each on 8 vCPUs (AMD EPYC, Intel Xeon).", "single points in HSE06, DD-PBE0, HISS, with the search for lower states, in our DFT code, 2 runs (168 atoms): 49 to 55 s each on one H200.", "HSE06 relaxation and single point, in our DFT code, 2 runs (168 atoms): 22 to 26 s each on one H200.", "r²SCAN force constants by finite differences, in our DFT code, 3 runs (168 atoms): 250 to 567 s each on 8 vCPUs (AMD EPYC, Intel Xeon).", "single points in HSE06, DD-PBE0, HISS, with the search for lower states, in our DFT code, 2 runs (168 atoms): 48 to 176 s each on one H100.", "HSE06 relaxation and single point, in our DFT code, 2 runs (168 atoms): 35 to 74 s each on one H100.", "the molecule O₂ in each method, in our DFT code (2 atoms): 229 s on 8 vCPUs (AMD EPYC).", "the molecule H₂ in each method, in our DFT code (2 atoms): 53 s on one H200.", "single point with r²SCAN, then GW, in our DFT code (168 atoms): 38 s on one H200.", "single point with r²SCAN, then the RPA, in our DFT code (168 atoms): 95 s on one H200.", "single point with r²SCAN, then the RPA, in our DFT code (168 atoms): 306 s on one H100.", "single points in r²SCAN, HSE06, DD-PBE0, HISS, with the search for lower states, in our DFT code (168 atoms): 135 s on one H200.", "single points in HSE06, with the search for lower states, in our DFT code (168 atoms): 38 s on one H200."]}